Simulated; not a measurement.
{"fragment": "SiH2CH3", "formula": "SiCH5", "covered_by": "PF3*, 5 in the cell, or 3.7 a nm²", "face": "Mo₃Si(110)", "about": "Part of a network of reactions for the thermal atomic layer deposition of Mo3Si on itself. The slab was cut from the crystal at rev-vdW-DF2's lattice (a = 4.891 Å), and is 6.7 Å thick, with its lowest 44% of atoms held and Si outermost. In rev-vdW-DF2 it had the lowest surface energy of 15 endings of 5 low-index faces that aren't polar, each in its smallest cell, at chemical potentials midway between those of the film's equilibria with its two neighbouring solids. In rev-vdW-DF2's tests of this slab with Cl, CO and an adatom, a finer k-mesh than the energies' moved an energy of adsorption by up to 0.008 eV (0.5%), a wider cell (where the site was the same) by 0.005 eV (0.3%), and more held layers by 0.05 eV (3.1%), where the percentages are of those energies' mean size.", "method": "Plane-wave PAW DFT in our DFT code. rev-vdW-DF2 made the structures and vibrations, from starts that learned potentials proposed, and r²SCAN+rVV10, optB88-vdW and RPBE are single points on those structures. optB88-vdW is close kin to rev-vdW-DF2, so their agreement shows little. RPBE has no dispersion, so it binds large fragments too weakly, to the slab and to each other. A star marks what is adsorbed. Energies are electronic, with no zero-point energy unless they say so. PET-MAD ran with D3 dispersion. The slab is Mo48Si24, with its lowest 32 atoms held, in a cell of 1.35 nm² by 22.5 Å, with a dipole correction. Its k-mesh is 2×2 shifted for structures and 3×3 shifted for energies, which are extrapolated from a Gaussian smearing of 0.2 eV. Each energy had a search for lower electronic states. rev-vdW-DF2's also tested for a magnet, and the other methods have spin only where it found one. In a bond or a structure the slab's atoms are marked (s) and the layer's (l), and z is from the slab's highest atom under the layer alone. Atoms count as bonded within 1.22 times the sum of their covalent radii plus 0.1 Å, and hollows of different stacking aren't told apart. Wavenumbers are with the slab held still, so by the reduced mass the stretch of a bond to one of its atoms is too low, by up to about half where that atom is much the lighter. The layer is held still too, so the stretch of a heavy atom's bond to one of its light atoms can be several times too low. The layer's copies are spectators, and whatever the equation names is added to them. Every structure has that same count, which stay whole on the slab but are arranged anew, and its energy is taken against the layer alone, as its own search arranged it, which needn't be the lowest way. What is added can squeeze the spectators into the rest of a small cell, which can cost more than on a wide face at this coverage. Only a metal atom that is added, bare or in a complex, may bond to spectators, and not if one of its ligands is their like. Any other bond to one counts as another species, and so as another step. Whether such a layer would form, or last at a process's temperature, isn't tested here.", "the_layer_alone_in_rev-vdW-DF2": {"copies_by_their_bonds": {"P to 1 Mo": 5}}, "known_errors": ["Against 9 binding energies of H, O and small molecules on Ru, Rh and Ir, derived from measurements, the mean absolute error was 0.33 eV (29% of the mean size) in rev-vdW-DF2, 0.49 (43%) in r²SCAN+rVV10, 0.33 (29%) in optB88-vdW and 0.29 (25%) in RPBE. In rev-vdW-DF2, all of them were too strong. RPBE's error is mostly that of NH₃ and two alkanes, which it binds too weakly or not at all. In rev-vdW-DF2, 7 differences between them of over 0.2 eV (0.61 on average) were 25% off, and 100% had the right sign. So rev-vdW-DF2 missed our pass mark (0.2 eV and 25%, with differences under 50% off and 85% right in sign). Trends between faces are barely tested. No measured case had a halogen, a precursor or a large ligand, or was on Mo or a compound.", "That check is of clean faces. Among spectators only two values were checked, water's binding among O on Ru and CO's barrier to burning among O on Rh (with 0.44 of a layer, against the measured 0.5), and the mean absolute error was 0.18 eV (20% of the mean size) in rev-vdW-DF2, 0.33 (37%) in r²SCAN+rVV10, 0.18 (21%) in optB88-vdW and 0.27 (30%) in RPBE. These are too few for a pass.", "A lower arrangement may exist. A fragment that is no step's reactant has seldom had such a start.", "Of 161 random states and tops on covered faces, a search twice as long from another seed found one lower by over 0.1 eV for 29 (18%), by 1.12 eV at most, and only a higher one for 25. It found one for 1 of the 2 that had none.", "In 14 random cases with no spin in the narrower cells, VASP's r²SCAN+rVV10 gave the saddles' heights over their two ends within 0.008 eV of this program's on average (1.0% of their mean size), and 0.04 eV at worst."], "search": "The learned potential PET-MAD relaxed 64 starts, and then 32 changes to the lowest. Some were set aside, as a spectator broke up (6 starts); a spectator rose out of contact with the slab (4 starts); it broke up (1 start). Another learned potential relaxed the lowest again. DFT relaxed 5 of the proposed structures.", "reaction": "CH4(g) + SiH4(g) → SiH2CH3* + 1.5 H2(g)", "its_energy_eV": {"covered": {"rev-vdW-DF2": -0.64, "r²SCAN+rVV10": -0.75, "optB88-vdW": -0.52, "RPBE": 0.4, "range": "1.15 eV, 199% of their mean size (0.23 eV without RPBE)", "signs": "differ, but only by RPBE's"}, "clean": {"rev-vdW-DF2": -1.08, "r²SCAN+rVV10": -1.2, "optB88-vdW": -0.9, "RPBE": -0.41}}, "rise_from_the_clean_face_eV": {"rev-vdW-DF2": 0.44, "r²SCAN+rVV10": 0.45, "optB88-vdW": 0.38, "RPBE": 0.81, "range": "0.43 eV, 83% of their mean size (0.07 eV without RPBE)", "signs": "agree"}, "in_rev-vdW-DF2": {"bonded": "Si to 2 Mo and 2 Si; H to 1 Mo (×2)", "bonded_on_the_clean_face": "Si to 2 Mo and 2 Si; H to 1 Mo (×2)", "bonds_to_the_slab_Å": {"Si5–Si(s)": [2.35, 2.86], "Si5–Mo(s)": [2.52, 2.55], "H6–Mo(s)": [1.81], "H7–Mo(s)": [1.78]}, "own_bonds_Å": {"C1–H2": 1.1, "C1–H3": 1.1, "C1–H4": 1.1, "C1–Si5": 1.86, "Si5–H6": 1.72, "Si5–H7": 1.76}, "bader_charge_e": -0.13, "bader_charges_e": {"C1": -0.73, "H2": 0.05, "H3": 0.06, "H4": 0.05, "Si5": 1.39, "H6": -0.5, "H7": -0.45}, "work_function_eV": {"the_layer_alone": 5.36, "with_it": 4.93}, "wavenumbers_cm-1": "89 123 155 172 240 288 504 573 723 757 784 943 1099 1235 1393 1395 1585 1653 2956 3035 3046", "to_the_nearest_spectators_Å": ["Si5–F(l) 3.29", "H7–F(l) 3.45", "Si5–F(l) 3.47"], "structure_Å": "C1 0.00 0.00 3.34; H2 0.88 -0.58 3.64; H3 -0.90 -0.48 3.76; H4 0.08 1.02 3.74; Si5 -0.10 0.03 1.48; H6 -0.96 1.51 1.34; H7 0.15 -1.71 1.34; Mo(s) -0.05 -1.61 -0.43; Mo(s) -0.84 1.50 -0.46; Si(s) -2.42 -0.70 -0.03; Si(s) 1.63 0.61 0.00; F(l) -3.01 0.66 2.89; F(l) -0.29 -4.99 2.34; F(l) 2.02 2.69 2.16"}, "run_times": ["a search for a fragment's layers with the learned potential PET-MAD (120 atoms): 2,661 s on 16 vCPUs (AMD EPYC).", "anneals by molecular dynamics, and relaxations with a learned potential, and not DFT (92 atoms): 115 s on one shared H100.", "relaxations with a learned potential, and not DFT, 2 runs (92 to 99 atoms): 2 s each on one shared H100.", "rev-vdW-DF2 relaxation of a slab in our DFT code, 10 runs (92 to 99 atoms): 92 to 363 s each on 16 vCPUs (AMD EPYC, Intel Xeon).", "rev-vdW-DF2 single point on a slab in our DFT code, with a search for lower electronic states, 3 runs (92 to 99 atoms): 21 to 436 s each on 16 vCPUs (AMD EPYC, Intel Xeon).", "a search for a fragment's poses with the learned potential PET-MAD (79 atoms): 223 s on 16 vCPUs (AMD EPYC).", "a search for a fragment's poses among spectators with the learned potential PET-MAD (99 atoms): 418 s on 16 vCPUs (Intel Xeon).", "r²SCAN+rVV10 single point on a slab in our DFT code, with a search for lower electronic states, 2 runs (92 to 99 atoms): 239 to 317 s each on 16 vCPUs (AMD EPYC, Intel Xeon).", "optB88-vdW single point on a slab in our DFT code, with a search for lower electronic states, 2 runs (92 to 99 atoms): 75 to 95 s each on 16 vCPUs (AMD EPYC, Intel Xeon).", "RPBE single point on a slab in our DFT code, with a search for lower electronic states, 2 runs (92 to 99 atoms): 72 to 140 s each on 16 vCPUs (AMD EPYC, Intel Xeon).", "rev-vdW-DF2 force constants of an adsorbate by finite differences in our DFT code, 2 runs (99 atoms): 397 to 520 s each on 16 vCPUs (AMD EPYC, Intel Xeon)."]}